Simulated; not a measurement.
{"compound": "BeCl2", "formula": "BeCl2", "g_per_mol": 79.9, "ligands_with_charges_guessed_from_their_bond_lengths": {"Cl": "[Cl-]"}, "crystal": "The start is a measured structure (Troyanov, 2000, Zhurnal Neorganicheskoi Khimii 45 1619; COD 1526848). As it's used here, it's in Ibam and is made of endless chains, with 2 BeCl2 in a primitive cell.", "method": "Plane-wave PAW DFT in VASP 6.6.1, at 520 eV, without spin–orbit coupling. rev-vdW-DF2 relaxed the crystal, with its cell and in its starting symmetry unless a mode at Γ proved clearly unstable, and the free molecule. r²SCAN-D4, r²SCAN+rVV10 and, in all but the dearest crystals, PBE0-D4 are single points on those structures. The compound is taken to stay this crystal and to evaporate whole: melting, other crystal forms, the loss of a ligand and decomposition weren't calculated, so a value doesn't show that it can be sublimed. Each molecule is in a cube that keeps it over 9 Å from its images, with a dipole correction. The crystal's k-mesh is 3×3×3 for its energies, in a primitive cell of 5.2×5.2×6.1 Å. PBE0's exact exchange is cut off at 7 Å in both phases. No other size of molecule was tried in the vapour. Every method shares rev-vdW-DF2's harmonic vibrations. The crystal has no thermal expansion or disorder, which overstates the entropy of sublimation and the pressure. The gas is ideal, with one conformer and any mirror image. Above its melting point the real pressure is the liquid's, which is lower. The vibrations come from finite differences, of 0.015 Å in the gas and 0.015 Å in the crystal, in a cell of 48 atoms at one k-point, with Phonopy and no dipole–dipole correction. Imaginary modes count as real, and none as under 8 cm⁻¹.", "known_errors": ["In a check against measurements, rev-vdW-DF2 met our marks for enthalpies and temperatures, but missed our mark for changes between like compounds. They're mostly halides, carbonyls, cyclopentadienyls and β-diketonates, with no amide or alkoxide. Some vibrations, single points and gases' shapes were redone after its first scores.", "On 69 measured crystals the enthalpy's mean error was 13% in rev-vdW-DF2, 13% in r²SCAN-D4, 19% in r²SCAN+rVV10 and 11% in PBE0-D4, with biases of +8%, +3%, +17% and +3%. Part of that is the measurements', as two of one compound differ by 13% on average, in the 39 that have several. In rev-vdW-DF2 the change between 92 like pairs was off by 14 kJ/mol (81% of its mean size), with the right sign in 40 of the 53 changes of 10 kJ/mol or more.", "On 29, the kelvins at which a measured pressure is reached were off by 8%, 12%, 8% and 12%, in that order of methods, and the pressures by a mean 1.0, 1.6, 1.0 and 1.7 powers of ten. For the 16 metal-organics, hypothetical packings included, log10 of the calculated pressure over the measured one averaged +1.2, +1.9, +0.1 and +2.4, and 9 M(acac)3's entropies of sublimation were 12 to 20% too high, which r²SCAN+rVV10's high enthalpies offset.", "Hypothetical packings were off by 24% in 25 enthalpies and 15% in 6 temperatures, in rev-vdW-DF2. The worst temperature, ZrBr4's, was off by -44%.", "A second DFT program, our DFT code, repeated 44 early crystals' static energies on the same structures. It differed by a mean 1.5% in r²SCAN+rVV10, but was always lower in rev-vdW-DF2: by 4 to 7% for compounds with carbon, and by up to 18% for halides.", "In small crystals, 680 eV (six tested) or finer grids (five) moved the static energies by 0.6% at most. Another 3 Å on the least vacuum and the mesh's least repeat (eleven) moved them by up to 0.3%, or 2% in SbI3. A larger cell for the vibrations moved six crystals' entropies by up to 1.6%, and their lowest optical modes by up to 7%, but in 39 whose first cell had forces of over 0.04 eV/Å it moved the entropy by up to 6%, and in 17 of those a low mode by 10 to 58%. ", "For a random 30 early molecules of over 35 atoms, a longer search of the gas's shapes, from another seed, gained at most 0.6 kJ/mol (0.3% of the static energy). "], "spin": {"net_unpaired_electrons": "0", "about": "No other spin of the crystal's own molecule was calculated."}, "sublimation": [{"change": "BeCl2, crystal → BeCl2, gas", "static_energy_kJ_per_mol": {"rev-vdW-DF2": 129.2, "r²SCAN-D4": 129.0, "r²SCAN+rVV10": 135.3, "PBE0-D4": 138.9, "range": "9.9 kJ/mol, 7% of their mean size"}, "enthalpy_at_298_K_kJ_per_mol": {"rev-vdW-DF2": 126.2, "r²SCAN-D4": 126.0, "r²SCAN+rVV10": 132.2, "PBE0-D4": 135.8, "range": "9.8 kJ/mol, 8% of their mean size"}, "entropy_at_298_K_and_1_bar_J_per_mol_K": 170, "zero_point_change_kJ_per_mol": -3.6}, {"change": "2 BeCl2, crystal → Be2Cl4 (the dimer), gas", "static_energy_kJ_per_mol": {"rev-vdW-DF2": 159.6, "r²SCAN-D4": 152.2, "r²SCAN+rVV10": 162.2, "PBE0-D4": 164.7, "range": "12.5 kJ/mol, 8% of their mean size"}, "enthalpy_at_298_K_kJ_per_mol": {"rev-vdW-DF2": 155.7, "r²SCAN-D4": 148.3, "r²SCAN+rVV10": 158.3, "PBE0-D4": 160.8, "range": "12.5 kJ/mol, 8% of their mean size"}, "entropy_at_298_K_and_1_bar_J_per_mol_K": 209, "zero_point_change_kJ_per_mol": -3.4}], "vapour_pressure_over_the_crystal": {"°C": [25, 250, 300, 350], "log10_Pa": {"rev-vdW-DF2": [-8.2, 1.3, 2.4, 3.3], "r²SCAN-D4": [-8.2, 1.4, 2.6, 3.6], "r²SCAN+rVV10": [-9.3, 0.7, 1.9, 2.9], "PBE0-D4": [-9.9, 0.4, 1.6, 2.6], "range": [1.7, 1.0, 1.0, 1.0]}, "K_at_which_it_is_133_Pa_(1_Torr)": {"rev-vdW-DF2": 561, "r²SCAN-D4": 552, "r²SCAN+rVV10": 584, "PBE0-D4": 598, "range": "46 K, 8% of their mean size"}, "share_of_the_molecules_there": {"BeCl2": {"rev-vdW-DF2": 0.85, "r²SCAN-D4": 0.57, "r²SCAN+rVV10": 0.69, "PBE0-D4": 0.61}, "Be2Cl4 (the dimer)": {"rev-vdW-DF2": 0.15, "r²SCAN-D4": 0.43, "r²SCAN+rVV10": 0.31, "PBE0-D4": 0.39}}}, "parts_of_the_first_static_energy_kJ_per_mol": {"the_D4_term_of_r²SCAN-D4": 17.5, "the_D4_term_of_PBE0-D4": 39.1}, "in_rev-vdW-DF2": {"crystal": {"density_g_per_cm3": 2.026, "lowest_optical_modes_at_Γ_cm-1": "77 148 165 165 168 172 272 277 329 410 411 475", "space_group": "Ibam", "hall_symbol": "-I 2 2c", "cell_Å_and_degrees": [5.159, 9.717, 5.227, 90.0, 90.0, 90.0], "fractional_sites": "Cl 0.7134 0.6136 0.0000; Be 0.0000 0.0000 0.7500"}, "gas": {"BeCl2": {"search": "The learned potential OrbMol-v2 relaxed 16 shaken starts, with its groups turned and its ligands swung about the metal. DFT relaxed the shape that it has in the crystal's start, and the potential's lowest. They ended within 0.3 kJ/mol.", "net_unpaired_electrons": 0, "ligand_atoms_at_bonding_distance": "Be has 2 Cl", "dipole_D": 0.0, "symmetry_within_0.3_Å": {"symmetry_number": 2}, "lowest_modes_cm-1": "234 234 388 1112", "structure_Å": "Cl 1.054 -1.063 0.999; Cl -1.054 1.063 -0.999; Be 0.000 0.000 0.000"}, "Be2Cl4 (the dimer)": {"search": "The learned potential OrbMol-v2 relaxed 24 shaken starts, with its groups turned and its ligands swung about the metal. DFT relaxed the shape that it has in the crystal's start, and the potential's lowest. One of the two failed, or didn't stay whole.", "net_unpaired_electrons": 0, "ligand_atoms_at_bonding_distance": "Be has 3 Cl (×2)", "dipole_D": 0.0, "symmetry_within_0.3_Å": {"symmetry_number": 4}, "lowest_modes_cm-1": "34 109 164 189 262 296 310 349 438 640 858 915", "structure_Å": "Cl 1.704 1.709 -1.953; Cl -1.064 1.111 0.044; Cl 1.064 -1.111 -0.044; Cl -1.704 -1.709 1.953; Be -0.702 -0.705 0.805; Be 0.702 0.705 -0.805"}}}, "run_times": ["rev-vdW-DF2 relaxation of a crystal and its cell in VASP (6 atoms): 25 s on 16 vCPUs (Intel Xeon).", "rev-vdW-DF2 force constants of a crystal by finite differences in VASP (48 atoms): 221 s on 16 vCPUs (AMD EPYC).", "phonons and free energies from the force constants, in Phonopy (6 atoms): 4 s on 4 vCPUs (AMD EPYC).", "single points on a crystal, up to r²SCAN+rVV10, in VASP (6 atoms): 38 s on 16 vCPUs (AMD EPYC).", "single points on a crystal, up to PBE0, in VASP (6 atoms): 50 s on 16 vCPUs (Intel Xeon).", "a search of a molecule's shapes, with the learned potential OrbMol-v2, 2 runs (3 to 6 atoms): 13 to 15 s each on 8 vCPUs (AMD EPYC).", "rev-vdW-DF2 relaxation of a molecule in VASP, 4 runs (3 to 6 atoms): 85 to 476 s each on 16 vCPUs (AMD EPYC, Intel Xeon).", "rev-vdW-DF2 force constants of a molecule by finite differences in VASP, 2 runs (3 to 6 atoms): 377 to 497 s each on 16 vCPUs (AMD EPYC, Intel Xeon).", "single points on a molecule, up to r²SCAN+rVV10, in VASP, 2 runs (3 to 6 atoms): 77 to 133 s each on 16 vCPUs (AMD EPYC).", "single points on a molecule, up to PBE0, in VASP, 2 runs (3 to 6 atoms): 59 to 61 s each on 16 vCPUs (AMD EPYC)."]}